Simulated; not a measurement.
{"formula": "Tl2YGaBr6", "space_group": "R3", "property": "refractive index and optical absorption", "method": {"name": "r²SCAN+rVV10 by independent particles, moved to HSE06's gap, without excitons, local fields, phonons or spin–orbit coupling", "program": "dft", "known_error": "In our tests on 54 crystals with direct gaps over 1.2 eV, it missed the refractive index measured below the gap by 3% on average, while Abbe numbers were about a quarter too high, and absorption near the edge was often only half the measured."}, "notes": ["If p, d or f levels of Tl form a band edge, spin–orbit coupling mixes them, which can brighten a weak or forbidden transition, though not one that parity forbids.", "The onsets share the error of HSE06's gap. In our tests on ten halides of Tl or Pb, HSE06 without spin–orbit coupling missed the measured gap by 0.3 eV on average, either way.", "In our tests on five halides of Tl or Pb, HSE06's gap with the coupling was 0.4 to 1.0 eV narrower than the measured one.", "Coordinates of k are in the reciprocal axes of the conventional cell.", "The remaining notes are on the crystal's structure and ground state.", "The gap of a halide in r²SCAN+rVV10 is typically 25 to 35% too narrow, by our tests.", "With spin–orbit coupling a gap in r²SCAN+rVV10 is usually too narrow, so it needn't be nearer the real one than the gap without."], "caution": "Some of these results are doubtful; see the notes after them.", "structure": {"cell": {"a": 8.066, "c": 18.362}, "sites": [["Tl", "3a", 0, 0, 0], ["Tl", "3a", 0, 0, 0.4822], ["Y", "3a", 0, 0, 0.7153], ["Ga", "3a", 0, 0, 0.2233], ["Br", "9b", 0.0139, 0.4136, 0.4622], ["Br", "9b", 0.0798, 0.7066, 0.2897]], "relaxed_in": "r²SCAN+rVV10", "starting_structure": "a calculated one from the Alexandria database"}, "values": {"refractive_index_at_long_wavelengths": 2.05, "electronic_permittivity": 4.22, "refractive_index_at_589_nm": 2.14, "refractive_index_at_589_nm_by_polarisation": {"across c": 2.17, "along c": 2.09}, "birefringence_at_long_wavelengths": 0.07, "birefringence_at_589_nm": 0.08, "abbe_number": 17, "onset_of_direct_absorption_at_1_per_μm_eV": 3.96, "onset_above_band_gap_eV": 0.33, "onset_of_direct_absorption_at_10_per_μm_eV": 4.07, "direct_absorption_at_589_nm_per_μm": 0, "efficiency_of_an_ideal_solar_cell_0.5_μm_thick_by_direct_absorption_percent": 0.1}, "ground_state": {"method": "r²SCAN+rVV10", "program": "dft", "energy_above_hull_meV_per_atom": 82, "magnetic_order": "none"}, "notes_on_the_results": {"notes": ["Every transition is moved up by 0.53 eV, which makes the least direct gap 3.63 eV, as in HSE06. That is also its band gap.", "The transition across r²SCAN+rVV10's least direct gap, at the zone-boundary point k = (0, 0, 1.5), is weak: its Kane energy 2|p|²/m is 0.06 eV, as a mean over polarisations (0.00 across c and 0.19 along c). The first transition at that point whose mean Kane energy is 1 eV or more lies 0.53 eV higher.", "Direct absorption that is under 1 per μm, but can still matter in a thick piece, begins at the least direct gap of 3.63 eV.", "The polarisations' onsets lie close together: their spread, from where one reaches 1 per μm to where all do, is 0.04 eV.", "Up to 11 eV, the mean ε₂, smoothed by 0.1 eV, has peaks of 2.5 at 4.3 eV and 8.6 at 5.9 eV.", "Spin–orbit coupling, which is left out, narrows the least direct gap by 0.15 eV, and may move the onsets by as much."]}, "run_times": {"this_property": ["HSE06 single point with band energies (10 atoms, 16 k-points, bands at 4 k-points): 32 s on 16 vCPUs (Intel Xeon).", "r²SCAN+rVV10 single point with independent-particle optics (10 atoms, 4×4×4 k-mesh, 111 bands, k·p interpolation between the k-points): 1.7 min on 4 vCPUs (Intel Xeon).", "r²SCAN+rVV10 single point with independent-particle optics (10 atoms, 4×4×4 k-mesh, 1 k-point for the optics, 30 empty bands): 61 s on 4 vCPUs (Intel Xeon).", "Together these used 20 vCPU-minutes."]}}